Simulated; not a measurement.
{"series": "The ions of MoCp2(NH2)ₙ, in the gas", "what_changes": "the number of NH2 ligands, n", "about": "These values are gathered from the members' own records, and the series may have further members that aren't given here. A pair of members is compared in the methods that have both. The methods disagree on it if two put it in opposite orders, each by more than any stated margin, and it's otherwise too close to tell if one is within that margin. Signs are counted likewise. A percentage is null where the mean size is within the margin. Agreement between methods doesn't show that they're right.", "quantities": [{"quantity": "the vertical ionisation energy, in eV", "methods_and_checks": ["Single points in PySCF, in a triple-zeta basis with diffuse functions (quadruple zeta for CCSD(T)), on ωB97X-D3(BJ) structures, with a shared spin–orbit shift and, unless the value is vertical, zero-point energy. A member may never have been made. The check that follows covers only the members that are marked as within it. On 24 measured vertical ionisation energies of transition metals' compounds (d⁰ and d¹⁰ halides and oxides, metallocenes and two carbonyls), ωB97M-V is off by a mean of 0.22 eV (2.3%), which passes the limit of 5% that was set beforehand, as do its trends."], "members": [{"member": "MoCp2", "note": "It's within the check.", "ωB97M-V": 5.93, "PBE0-D3(BJ)": 5.87, "r²SCAN-D4": 5.92, "B2GP-PLYP-D3(BJ)": 5.98}, {"member": "MoCp2(NH2)", "ωB97M-V": 5.27, "PBE0-D3(BJ)": 5.27, "r²SCAN-D4": 5.24, "B2GP-PLYP-D3(BJ)": 5.07}, {"member": "MoCp2(NH2)2", "ωB97M-V": 6.34, "PBE0-D3(BJ)": 6.19, "r²SCAN-D4": 6.13, "B2GP-PLYP-D3(BJ)": 6.24}], "agreement": {"margin": 0.05, "all methods": {"on_each_member's_sign": {"agree": 3, "disagree": 0}, "on_each_pair's_order": {"agree": 3, "disagree": 0}}, "PBE0-D3(BJ) against ωB97M-V": {"on_each_member's_sign": {"agree": 3, "disagree": 0}, "on_each_pair's_order": {"agree": 3, "disagree": 0}, "mean_difference": -0.07, "mean_absolute_difference_as_percent_of_the_mean_size": 1.2, "mean_absolute_difference_in_changes_between_members_as_percent_of_their_mean_size": 14.0}, "r²SCAN-D4 against ωB97M-V": {"on_each_member's_sign": {"agree": 3, "disagree": 0}, "on_each_pair's_order": {"agree": 3, "disagree": 0}, "mean_difference": -0.0833, "mean_absolute_difference_as_percent_of_the_mean_size": 1.4, "mean_absolute_difference_in_changes_between_members_as_percent_of_their_mean_size": 18.7}, "B2GP-PLYP-D3(BJ) against ωB97M-V": {"on_each_member's_sign": {"agree": 3, "disagree": 0}, "on_each_pair's_order": {"agree": 3, "disagree": 0}, "mean_difference": -0.0833, "mean_absolute_difference_as_percent_of_the_mean_size": 2.0, "mean_absolute_difference_in_changes_between_members_as_percent_of_their_mean_size": 23.4}}}, {"quantity": "the adiabatic ionisation energy, in eV", "methods_and_checks": ["Single points in PySCF, in a triple-zeta basis with diffuse functions (quadruple zeta for CCSD(T)), on ωB97X-D3(BJ) structures, with a shared spin–orbit shift and, unless the value is vertical, zero-point energy. A member may never have been made. Each ion has the lowest form that any start reached. Other isomers weren't searched for, and may lie lower. The check that follows covers only the members that are marked as within it. On 23 measured adiabatic ionisation energies of transition metals' compounds (small oxides, carbonyls, Cp compounds and three monofluorides), ωB97M-V is off by a mean of 0.22 eV (2.9%), which passes the limit of 5% that was set beforehand, as do its trends."], "members": [{"member": "MoCp2", "note": "It's within the check.", "ωB97M-V": 5.86, "PBE0-D3(BJ)": 5.81, "r²SCAN-D4": 5.84, "B2GP-PLYP-D3(BJ)": 5.9}, {"member": "MoCp2(NH2)", "ωB97M-V": 5.18, "PBE0-D3(BJ)": 5.17, "r²SCAN-D4": 5.18, "B2GP-PLYP-D3(BJ)": 4.99}, {"member": "MoCp2(NH2)2", "ωB97M-V": 5.88, "PBE0-D3(BJ)": 5.71, "r²SCAN-D4": 5.62, "B2GP-PLYP-D3(BJ)": 5.75}], "agreement": {"margin": 0.05, "all methods": {"on_each_member's_sign": {"agree": 3, "disagree": 0}, "on_each_pair's_order": {"agree": 2, "disagree": 0, "too_close_to_tell": 1}}, "PBE0-D3(BJ) against ωB97M-V": {"on_each_member's_sign": {"agree": 3, "disagree": 0}, "on_each_pair's_order": {"agree": 2, "disagree": 0, "too_close_to_tell": 1}, "mean_difference": -0.0767, "mean_absolute_difference_as_percent_of_the_mean_size": 1.4, "mean_absolute_difference_in_changes_between_members_as_percent_of_their_mean_size": 22.9}, "r²SCAN-D4 against ωB97M-V": {"on_each_member's_sign": {"agree": 3, "disagree": 0}, "on_each_pair's_order": {"agree": 2, "disagree": 0, "too_close_to_tell": 1}, "mean_difference": -0.0933, "mean_absolute_difference_as_percent_of_the_mean_size": 1.7, "mean_absolute_difference_in_changes_between_members_as_percent_of_their_mean_size": 37.1}, "B2GP-PLYP-D3(BJ) against ωB97M-V": {"on_each_member's_sign": {"agree": 3, "disagree": 0}, "on_each_pair's_order": {"agree": 2, "disagree": 0, "too_close_to_tell": 1}, "mean_difference": -0.0933, "mean_absolute_difference_as_percent_of_the_mean_size": 2.1, "mean_absolute_difference_in_changes_between_members_as_percent_of_their_mean_size": 32.9}}}, {"quantity": "the adiabatic electron affinity, in eV", "methods_and_checks": ["Single points in PySCF, in a triple-zeta basis with diffuse functions (quadruple zeta for CCSD(T)), on ωB97X-D3(BJ) structures, with a shared spin–orbit shift and, unless the value is vertical, zero-point energy. A member may never have been made. Each ion has the lowest form that any start reached. Other isomers weren't searched for, and may lie lower. The check that follows covers only the members that are marked as within it. On 36 measured adiabatic electron affinities of transition metals' compounds (mostly oxides and carbonyls, with only two halides), ωB97M-V is off by a mean of 0.20 eV (9.8%), which passes the limit of 12% that was set beforehand, as do its trends."], "members": [{"member": "MoCp2", "note": "It's within the check.", "ωB97M-V": 0.45, "PBE0-D3(BJ)": 0.49, "r²SCAN-D4": 0.5, "B2GP-PLYP-D3(BJ)": 0.76}, {"member": "MoCp2(NH2)", "ωB97M-V": 0.54, "PBE0-D3(BJ)": 0.54, "r²SCAN-D4": 0.55, "B2GP-PLYP-D3(BJ)": 0.72}, {"member": "MoCp2(NH2)2", "note": "The quartet of MoCp2(NH2)2⁻ lies too close to its doublet to be sure of its spin.", "ωB97M-V": 0.52, "PBE0-D3(BJ)": 0.4, "r²SCAN-D4": 0.48, "B2GP-PLYP-D3(BJ)": 0.23}], "agreement": {"margin": 0.05, "all methods": {"on_each_member's_sign": {"agree": 3, "disagree": 0}, "on_each_pair's_order": {"agree": 0, "disagree": 1, "too_close_to_tell": 2}}, "PBE0-D3(BJ) against ωB97M-V": {"on_each_member's_sign": {"agree": 3, "disagree": 0}, "on_each_pair's_order": {"agree": 0, "disagree": 1, "too_close_to_tell": 2}, "mean_difference": -0.0267, "mean_absolute_difference_as_percent_of_the_mean_size": 10.6, "mean_absolute_difference_in_changes_between_members_as_percent_of_their_mean_size": 177.8}, "r²SCAN-D4 against ωB97M-V": {"on_each_member's_sign": {"agree": 3, "disagree": 0}, "on_each_pair's_order": {"agree": 0, "disagree": 0, "too_close_to_tell": 3}, "mean_difference": 0.00667, "mean_absolute_difference_as_percent_of_the_mean_size": 6.6, "mean_absolute_difference_in_changes_between_members_as_percent_of_their_mean_size": 100.0}, "B2GP-PLYP-D3(BJ) against ωB97M-V": {"on_each_member's_sign": {"agree": 3, "disagree": 0}, "on_each_pair's_order": {"agree": 0, "disagree": 1, "too_close_to_tell": 2}, "mean_difference": 0.0667, "mean_absolute_difference_as_percent_of_the_mean_size": 51.7, "mean_absolute_difference_in_changes_between_members_as_percent_of_their_mean_size": 666.7}}}, {"quantity": "the peak of the total cross section for ionisation by electrons, in Å²", "methods_and_checks": ["The binary-encounter-Bethe (BEB) model, on PySCF's Hartree–Fock orbitals with its threshold moved to DFT's ionisation energy, or on G₀W₀'s levels from ωB97X-D3(BJ). Both have core potentials beyond Ne. On 1 measured peak cross section of a transition metal's compound, BEB on Hartree–Fock's levels is off by 0.30 Å² (2.0%), but that is too few to judge."], "members": [{"member": "MoCp2", "BEB on Hartree–Fock's levels": 27.6, "BEB on G₀W₀'s levels": 32.4}, {"member": "MoCp2(NH2)", "BEB on Hartree–Fock's levels": 30.4, "BEB on G₀W₀'s levels": 36.0}, {"member": "MoCp2(NH2)2", "BEB on Hartree–Fock's levels": 33.0, "BEB on G₀W₀'s levels": 38.6}], "agreement": {"BEB on G₀W₀'s levels against BEB on Hartree–Fock's levels": {"on_each_member's_sign": {"agree": 3, "disagree": 0}, "on_each_pair's_order": {"agree": 3, "disagree": 0}, "mean_difference": 5.33, "mean_absolute_difference_as_percent_of_the_mean_size": 17.6, "mean_absolute_difference_in_changes_between_members_as_percent_of_their_mean_size": 14.8}}}, {"quantity": "the mean static electronic polarisability, in Å³", "methods_and_checks": ["ωB97M-V without its VV10 term, in PySCF, with all electrons in x2c-TZVPPall and diffuse functions. The polarisability is the electronic part alone, from the dipole in small static fields. The check that follows covers only the members that are marked as within it. On 16 measured polarisabilities (of hydrides, halides, three metallocenes and OsO4), ωB97M-V is off by a mean of 0.31 Å³ (3.6%), which passes the limit of 6% that was set beforehand, as do its trends."], "members": [{"member": "MoCp2", "ωB97M-V": 20.5}, {"member": "MoCp2(NH2)", "ωB97M-V": 22.2}, {"member": "MoCp2(NH2)2", "ωB97M-V": 23.8}]}]}